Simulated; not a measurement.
{"formula": "Pb3Bi(PO4)3", "space_group": "Cc", "property": "the gap in a hybrid made for molecules, with unscreened exchange at long range", "method": {"name": "a long-range corrected hybrid, starting from the crystal as relaxed in r²SCAN", "program": "dft", "settings": {"hybrid": "LC-wPBE"}, "run_in": "LC-ωPBE", "as_run": ["The DFT code calculated the crystal as relaxed in r²SCAN, with no atom moved, in LC-ωPBE, which has no exact exchange at short range and 100% at long range, on PBE."], "in_general": "CAM-B3LYP (Yanai et al., 2004) and LC-ωPBE (Vydrov and Scuseria, 2006) lack a crystal's screening. Spin–orbit coupling and zero-point motion are left out. Allowing for those, in our tests CAM-B3LYP's gaps were 1 to 3 eV too wide in semiconductors and main-group oxides, and LC-ωPBE's 4 to 5, reaching 5 and 7 with partly filled d shells. CAM-B3LYP was within about 1 eV in alkali halides and alkaline-earth fluorides. The DFT code gives the levels and the moments. Our own scripts find the band edges, taking levels between the k-mesh's points from a like hybrid of shorter range.", "caveats": ["Spin–orbit coupling, which is left out, may narrow this gap. In our tests on 266 insulators with bismuth, pooled over methods from PBE and r²SCAN to hybrids and G₀W₀, it took 0.45 eV off the gap in the median, and up to 1.7.", "The real crystal is cubic, with Pb and Bi mixed on one site. This is an ordered model of it."]}, "notes": ["The DFT code calculated the crystal as relaxed in r²SCAN, with no atom moved, in LC-ωPBE, which has no exact exchange at short range and 100% at long range, on PBE."], "values": {"band_gap_by_LC-ωPBE_in_eV": 10.24}, "structure": {"cell": {"a": 10.427, "b": 14.722, "c": 9.016, "beta": 125.27}, "sites": [["Pb", "4a", 0, 0.0046, 0], ["Pb", "4a", 0.0809, 0.4289, 0.8598], ["Pb", "4a", 0.108, 0.2524, 0.2051], ["Bi", "4a", 0.3319, 0.168, 0.8545], ["P", "4a", 0.2502, 0.3702, 0.6072], ["P", "4a", 0.3135, 0.0618, 0.4823], ["P", "4a", 0.4455, 0.31, 0.2252], ["O", "4a", 0.0451, 0.1255, 0.6933], ["O", "4a", 0.079, 0.3448, 0.4468], ["O", "4a", 0.1569, 0.0768, 0.2985], ["O", "4a", 0.2546, 0.4041, 0.7708], ["O", "4a", 0.2697, 0.3339, 0.0995], ["O", "4a", 0.2885, 0.073, 0.6358], ["O", "4a", 0.305, 0.4453, 0.5376], ["O", "4a", 0.3518, 0.2837, 0.6595], ["O", "4a", 0.3727, 0.0374, -0.0003], ["O", "4a", 0.44, 0.127, 0.5103], ["O", "4a", 0.4686, 0.2116, 0.1837], ["O", "4a", 0.501, 0.3197, 0.4239]], "relaxed_in": "r²SCAN", "starting_structure": "a calculated one from the Materials Project"}, "notes_on_the_results": {"notes": ["Band gap (LC-ωPBE): 10.24 eV, indirect, from the zone-boundary point k = (1, 0, −0.5) to a point near k = (0.92, 0, −0.53). At their nearest, the two edges' k-points lie 0.08 Å⁻¹ apart. The least direct gap is 10.26 eV, at a point near k = (0.92, 0, −0.53). Spin–orbit coupling, which is left out, may narrow this gap. In our tests on 266 insulators with bismuth, pooled over methods from PBE and r²SCAN to hybrids and G₀W₀, it took 0.45 eV off the gap in the median, and up to 1.7. r²SCAN's own gap is 4.29 eV, from the zone-boundary point k = (1, 0, −0.5) to a point near k = (0.08, 0.5, 0.17), and its least direct gap is 4.33 eV. Here k is in the reciprocal axes of the conventional cell."]}, "run_times": {"this_calculation": ["LC-ωPBE single point (38 atoms, 2×2×2 k-mesh): 1.8 min on 16 vCPUs (AMD EPYC).", "The DFT code, double-range-separated hybrid single point with band energies (38 atoms, 2×2×2 k-mesh, bands at 2 k-points): 3.5 min on 16 vCPUs (Intel Xeon).", "Together these used 86 vCPU-minutes."]}}